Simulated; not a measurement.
{"formula": "Ba3CdTi2O8", "space_group": "P-3m1", "property": "relaxed structure and formation energy", "method": {"name": "r²SCAN", "program": "dft", "known_error": "On oxides and halides in our tests, it missed measured formation enthalpies by 0.07 eV per atom and volumes by 1% on average. Its competing phases and elements may have used any of our builds. Put on one zero, their energies agreed within 0.13 meV per atom in nine of ten, but about one magnetic run in fifty ended in another state."}, "notes": ["A learned potential took the relaxation's first steps, and DFT finished it. No distortion of lower symmetry was looked for, except any that an order of spins or orbitals brings, so the crystal may be unstable against one.", "The hull is built from a list of measured and predicted phases of these elements, in the same method. Most of those were relaxed by a learned potential and then loosely by DFT, which in a few left the potential's cell as it was.", "In our tests the cohesive energies of 22 transition metals missed by 0.4 eV per atom on average, and a compound carries its elements' errors in proportion.", "A label such as Ba1 counts that element's sites, in the structure's order.", "The formation energy is relative to bcc Ba, hcp Cd, ω-Ti (lower in r²SCAN than its usual form) and O₂ molecules.", "Our list of phases has no other structure of this formula, so none was compared.", "In a wide-gap oxide of Ti, V, Nb, Ta, Mo or W, the gap in r²SCAN is typically 0 to 15% below the measured edge of absorption, by our tests."], "values": {"formation_energy_eV_per_atom": -3.011, "energy_above_hull_meV_per_atom": 29, "cohesive_energy_eV_per_atom": 5.82, "band_gap_eV": 4.64, "gap_is_direct": false, "least_direct_gap_eV": 4.68, "density_g_per_cm3": 5.41, "volume_Å3_per_atom": 16.4, "magnetic_order": "none", "dimensions_of_bonding": 3, "is_polar": false, "nearest_neighbours_Å": {"Ti–O": 1.78, "Cd–O": 2.28, "Ba–O": 2.44}, "neighbours": {"Ba1": "12 O (6 at 2.90 and 6 at 3.43 Å) [distorted BaO₁₂ icosahedron]", "Ba2": "10 O (1 at 2.44, 6 at 2.98 and 3 at 3.09 Å)", "Cd": "6 O at 2.28 Å [CdO₆ octahedron, angles 83 to 97°]", "Ti": "4 O (1 at 1.78 and 3 at 1.82 Å) [TiO₄ tetrahedron, angles 105 to 114°]", "O1": "1 Ti at 1.78 Å and 4 Ba (1 at 2.44 and 3 at 3.43 Å)", "O2": "1 Ti at 1.82 Å, 1 Cd at 2.28 Å (Ti–O–Cd 164°) and 4 Ba (1 at 2.90, 2 at 2.98 and 1 at 3.09 Å)"}, "shortest_distances_of_other_pairs_Å": {"Ba–Ti": 3.33, "Ba–Cd": 3.61}, "lowest_mixture_of_other_formulas": [{"formula": "Ba2TiO4", "space_group": "P2_1/c", "share_of_atoms": 0.5, "formation_energy_eV_per_atom": -3.286, "structure_is_from": "the Materials Project"}, {"formula": "BaTiO3", "space_group": "R3m", "share_of_atoms": 0.357, "formation_energy_eV_per_atom": -3.408, "structure_is_from": "the Materials Project"}, {"formula": "CdO", "space_group": "Fm-3m", "share_of_atoms": 0.143, "formation_energy_eV_per_atom": -1.257, "structure_is_from": "the Materials Project"}], "energy_above_that_mixture_meV_per_atom": 29}, "structure": {"cell": {"a": 5.928, "c": 7.548}, "sites": [["Ba", "1a", 0, 0, 0], ["Ba", "2d", "1/3", "2/3", 0.3491], ["Cd", "1b", 0, 0, 0.5], ["Ti", "2d", "1/3", "2/3", 0.7903], ["O", "2d", "1/3", "2/3", 0.0257], ["O", "6i", 0.1707, 0.8293, 0.6937]], "relaxed_in": "r²SCAN", "before_relaxation": {"source": "a calculated one from the Alexandria database", "space_group": "P-3m1", "cell": {"a": 6.009, "c": 7.649}, "sites": [["Ba", "1a", 0, 0, 0], ["Ba", "2d", "1/3", "2/3", 0.347], ["Cd", "1b", 0, 0, 0.5], ["Ti", "2d", "1/3", "2/3", 0.7884], ["O", "2d", "1/3", "2/3", 0.0227], ["O", "6i", 0.171, 0.829, 0.6937]]}}, "notes_on_the_results": {"notes": ["Through its 12 O, Ba1 shares faces with 6 Ba and 2 Cd, edges with 6 Ba and 6 Ti, and corners with 6 Ba. Through its 10 O, Ba2 shares faces with 6 Ba, 3 Cd and 1 Ti, edges with 3 Ti, and corners with 9 Ba and 1 Ti. Through its 6 O, Cd shares faces with 8 Ba, and corners with 6 Ti. Through its 4 O, Ti shares a face with 1 Ba, edges with 6 Ba, and corners with 1 Ba and 3 Cd.", "No moments survive from a start with parallel spins.", "The band gap is indirect, from M to Γ. The least direct gap lies at Γ."]}, "run_times": {"relaxation_and_ground_state": ["The learned potential PET-MAD, first guess at the structure, which DFT may not use (14 atoms): 9 s on 4 vCPUs (AMD EPYC).", "r²SCAN single point, 2 runs (14 atoms): 17 s (48 k-points, spin-polarised) and 20 s (240 k-points) on 4 vCPUs (Intel Xeon).", "r²SCAN relaxation (14 atoms, 48 k-points, 5 steps): 11 s on 4 vCPUs (Intel Xeon).", "r²SCAN single point with band energies, 2 runs (14 atoms, 48 k-points): 11 s (bands at 9 k-points) and 18 s (bands at 38 k-points) on 4 vCPUs (Intel Xeon).", "Together these used 5.7 vCPU-minutes."]}}